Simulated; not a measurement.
{"property": "capture of carriers at a defect's level", "host": "monoclinic HfO₂", "formula": "HfO2", "space_group": "P2_1/c", "defect": "C on a site of O next to W on a site of Hf", "symbol": "C_O–W_Hf", "level": "(-1/-2)", "lies_on": "site 1 of O's 2 kinds (4 Hf at a mean 2.20 Å in the crystal)", "method": "Every value is calculated by DFT, and not measured, in our plane-wave PAW DFT code. Each is under its method's name: the screened hybrid HSE06; DD-r²SCAN, which is r²SCAN with a share of 1/ε∞ = 0.22 of unscreened exact exchange; the middle-range hybrid HISS; or plain r²SCAN, whose gap is too narrow. The cell has 144 sites, on r²SCAN's lattice, with one mean-value k-point and smooth cutoffs centred on 510 eV (HSE06 and HISS) and 540 eV (DD-r²SCAN and r²SCAN). Each charge's start came from a search of many sites, shapes and spins in r²SCAN and HSE06, on an earlier build. HSE06 relaxed those starts. To find two states that a downhill path joins, one charge's structure is then given the other charge and relaxed. Each method relaxed both states at those spins, and followed each along the line through the minima, with closed shells kept unpolarised. Lower electronic states were searched for at both minima's structures, and not at the other points. The points take a looser SCF tolerance than the default, which moved a test's energy by under 0.2 meV. Where the carrier leaves its orbital on the defect, the difference of the two curves is extended as a straight line. Levels have Kumagai and Oba's correction (Phys. Rev. B 89, 195205), and count from that method's own band edges. The ions beyond the cell are added, as a second vibration that a point charge displaces, to the relaxation energies, Huang–Rhys factors, light, barriers and cross-sections. Cross-sections follow Alkauskas, Yan and Van de Walle (Phys. Rev. B 90, 075202), on each method's anharmonic curves. All take HSE06's electron–phonon coupling with the bands within 26 meV of the edge, uncorrected for the cell's charge, and a point charge's Sommerfeld factor at HSE06's harmonic mean mass. That analysis is by our own code. There is no spin–orbit coupling, dispersion term, vibrational entropy or narrowing of the gap by vibrations.", "lab_check": {"result": "This kind missed most of the marks that were set before it was compared with measurements. Only its levels passed. The figures are HSE06's, mostly for Si, Ge and GaN, and no gate oxide or silicon nitride was checked.", "levels": "Passed in HSE06 and DD-r²SCAN, and missed in the other two. 55 of 57 were found, and missed by 0.13 eV on average (10% of the gap), and by up to 0.67. DD-r²SCAN's missed by 0.13, HISS's by 0.18 and r²SCAN's by 0.28. Differences within a host missed by 0.14 eV, which is 90% of their mean size, though those over 0.2 eV had the right sign in 93% of pairs. The only three in oxides (Ga₂O₃ and ZnO) were all about 0.4 eV too shallow (34 to 71% of their depth). HSE06's gaps of GaN and AlN are 8% too narrow, and the other hybrids' 5 to 16% too wide. Oxides' gaps may be further off.", "relaxation_energies": "Missed. 20 were too large by 0.17 eV on average (53% of the measured mean), as an offset and not a factor, and the other hybrids' were larger still. In GaN about 0.07 eV of that comes from how the measured ones are defined. Changes within a host were good to 28%, and those over 0.1 eV had the right sign in 96% of pairs. Ten phonon energies were 37% too low, largely as they leave out the ions beyond the cell.", "light": "Missed. All 16 energies were too low, by 0.45 eV on average (17%; DD-r²SCAN's missed by 12% and HISS's by 11%) and by up to 1.3 in ZnO, though changes over 0.2 eV within a host all had the right sign. Ten widths in GaN were within 11% on average, but their order was unreliable.", "cross_sections": "Missed badly. 30 of 44 got a value. The 16 that release under three times their relaxation energy were off by a median factor of 10, and by up to 10⁵. The other 14 were off by a median factor of about 6,000, and by up to 10¹⁰ or more, nearly all too low, as were all 7 at attractive centres.", "barriers": "Missed. The cross-sections' own had a value for only 11, which missed by 0.02 eV on average, or as much as their size. Of the 16 classical barriers on the curves, 8 were under 0.1 eV, and the rest were 0.12 to 2.3 eV. So a high barrier or a small cross-section here doesn't show that the real capture is slow."}, "known_error": "A random sample, of 69 levels of 25 defects, was repeated in HSE06 in a cell about twice as large, at one k-point. In gaps over 2 eV the levels moved by 0.3% of the gap on average, the relaxation energies by 1.5% of their mean and the barriers by 5% of theirs. In narrower gaps those were 1.3%, 7% and 27%, the last mostly in a few cases. Cross-sections typically moved under twofold, but at worst by over 10⁵ (in Ge). By the later, fuller set of those repeats, about one in nine distances between the minima, and one in seven Huang–Rhys factors, moved by 10% or more. Searching 26 crossings in all coordinates changed their barriers by about 20% of their mean, and lowered 5 by over 0.1 eV. In a small cell, VASP's HSE06 repeated 172 sums of the two relaxation energies to 0.3% of their mean in the wider gaps, and to 0.5% in the narrower. In one more it ended in another electronic state, and was 55% higher. A barrier that rests on an extended curve is rough. Searching 61 defects again, with three times the random moves, found a lower state at 7 of their 183 stable charges (4%).", "definitions": "Q is the mass-weighted distance along the straight line from the higher charge's minimum (x = 0) to the lower's (x = 1). A charge's relaxation energy is its energy at the other's structure above its own minimum. Its phonon energy is from the cell's curvature along Q about that minimum, and its Huang–Rhys factor counts the phonons in its relaxation. A barrier on the curves is the least classical energy at which the two states meet, with the carrier at its band's edge. Tunnelling or a crossing off the line can make a real activation energy far lower, and a repulsive centre's field adds to it. Marcus's is (released − λ)²/4λ, for the mean relaxation energy λ, where the two are within twofold. A capture is inverted if it releases more than the final charge's relaxation energy. Light's energies are vertical ones, between the level and that band's edge. They're given where they lie in the gap and both charges keep the carrier on the defect, and don't show that it glows. A width is at half height, for a Gaussian. It takes one vibration along the line for all those in the cell, and so is narrower than they would give wherever soft and stiff ones both take part. A cross-section is for direct capture by many phonons alone, into one final structure, and is the coefficient over √(3kT/m), with the density-of-states mass. It leaves out capture through excited or hydrogen-like states, other vibrations, Auger capture and light, so a real one can be far larger. The carrier is taken to be in its band, though many oxides trap holes by themselves. A host's atom between the sites, with an empty site beside it, has sometimes just swung aside by about 1 Å, with its bonds whole. A small v is a vacancy.", "notes_with_values_in_HSE06_unless_they_name_another_method": ["In this host HSE06 traps a hole with no defect, about 0.11 eV from its band's edge. So a defect binds one only by as much as its level is deeper than that.", "Some of these results are doubtful; see the notes after them."], "band_gap_eV": {"HSE06": 5.72, "DD-r²SCAN": 6.58, "HISS": 6.58, "r²SCAN": 4.59}, "level_above_valence_band_eV": {"HSE06": 5.07, "DD-r²SCAN": 5.48, "HISS": 5.65, "r²SCAN": 4.3}, "distance_between_the_minima_u½Å": {"HSE06": 3.8, "DD-r²SCAN": 3.9, "HISS": 3.84, "r²SCAN": 3.64}, "longest_move_of_an_atom_Å": {"HSE06": 0.29, "DD-r²SCAN": 0.29, "HISS": 0.3, "r²SCAN": 0.26}, "part_of_each_relaxation_energy_from_ions_beyond_the_cell_eV": 0.28, "states": [{"charge": -1, "net_spin_μB": 1, "structure_in_HSE06": "One C lies on a 4-fold site of O, with 1 W at 1.85 Å, 3 Hf at 2.26 to 2.32 Å and 6 O at 2.69 to 2.92 Å. One W lies on a 7-fold site of Hf, with 1 C at 1.85 Å and 6 O at 2.00 to 2.71 Å. Those two atoms are 1.85 Å apart.", "relaxation_energy_eV": {"HSE06": 1.01, "DD-r²SCAN": 1.11, "HISS": 1.16, "r²SCAN": 0.89}, "phonon_energy_meV": {"HSE06": 25, "DD-r²SCAN": 26, "HISS": 27, "r²SCAN": 23}, "Huang_Rhys_factor": {"HSE06": 33.0, "DD-r²SCAN": 36.0, "HISS": 36.0, "r²SCAN": 30.0}}, {"charge": -2, "net_spin_μB": 2, "structure_in_HSE06": "One C lies on a 4-fold site of O, with 1 W at 2.03 Å, 3 Hf at 2.13 to 2.19 Å and 4 O at 2.64 to 2.75 Å. One W lies on a 7-fold site of Hf, with 1 C at 2.03 Å and 6 O at 2.07 to 2.29 Å. Those two atoms are 2.03 Å apart.", "relaxation_is_a_rough_one_from_an_extended_curve_in": "r²SCAN", "relaxation_energy_eV": {"HSE06": 0.89, "DD-r²SCAN": 0.95, "HISS": 1.01, "r²SCAN": 0.79}, "phonon_energy_meV": {"HSE06": 23, "DD-r²SCAN": 23, "HISS": 24, "r²SCAN": 22}, "Huang_Rhys_factor": {"HSE06": 30.0, "DD-r²SCAN": 32.0, "HISS": 33.0, "r²SCAN": 26.0}}], "electron_capture": {"reaction": "C_O–W_Hf(-1) + e⁻ → C_O–W_Hf(-2)", "centre": "repulsive", "energy_released_eV": {"HSE06": 0.65, "DD-r²SCAN": 1.1, "HISS": 0.92, "r²SCAN": 0.29}, "barrier_rests_on_an_extended_curve_in": "DD-r²SCAN", "barrier_on_the_curves_eV": {"HSE06": 0.02, "DD-r²SCAN": 0.01, "HISS": 0.0}, "Marcus's_barrier_eV": {"HSE06": 0.02, "DD-r²SCAN": 0.0, "HISS": 0.01, "r²SCAN": 0.09}, "emitted_light_eV": {"DD-r²SCAN": 0.15}, "absorbed_light_that_frees_the_carrier_eV": {"HSE06": 1.66, "DD-r²SCAN": 2.21, "HISS": 2.08, "r²SCAN": 1.18}, "direct_multiphonon_cross_section_at_300_K_cm²": {"HSE06": 1.4e-16, "DD-r²SCAN": 2.4e-16, "HISS": 2.6e-16, "r²SCAN": 6.8e-18}, "its_range_among_the_hybrids_in_decades": 0.3, "in_HSE06": {"coupling_eV_per_u½Å": 0.026, "coupling_taken_at": "C_O–W_Hf(-2)", "Sommerfeld_factor_at_300_K": 0.009, "coefficient_at_300_K_cm³_per_s": 1.3e-09, "cross_section_cm²": {"150 K": 3.6e-17, "450 K": 2.5e-16}, "its_activation_energy_near_300_K_eV": 0.04}}, "hole_capture": {"reaction": "C_O–W_Hf(-2) + h⁺ → C_O–W_Hf(-1)", "centre": "attractive", "energy_released_eV": {"HSE06": 5.07, "DD-r²SCAN": 5.48, "HISS": 5.65, "r²SCAN": 4.3}, "barrier_on_the_curves_eV": {"HSE06": "over 2.5", "DD-r²SCAN": "over 2.5", "HISS": "over 2.5", "r²SCAN": "over 2.5"}, "Marcus's_barrier_eV": {"HSE06": "over 2.5", "DD-r²SCAN": "over 2.5", "HISS": "over 2.5", "r²SCAN": "over 2.5"}, "emitted_light_eV": {"HSE06": 4.06, "DD-r²SCAN": 4.37, "HISS": 4.49, "r²SCAN": 3.41}, "its_width_at_0_K_eV": {"HSE06": 0.43, "DD-r²SCAN": 0.44, "HISS": 0.45, "r²SCAN": 0.42}, "absorbed_light_that_frees_the_carrier_eV": {"DD-r²SCAN": 6.43}, "doubts_on_the_cross_section": "In HSE06 the capture releases over three times its relaxation energy, where one vibration gives far too little, and other routes usually take over. An attractive centre often captures much faster through its hydrogen-like states.", "direct_multiphonon_cross_section_at_300_K_cm²": {"HSE06": "under 1e-24", "DD-r²SCAN": "under 1e-24", "HISS": "under 1e-24", "r²SCAN": "under 1e-24"}, "in_HSE06": {"coupling_eV_per_u½Å": 0.018, "coupling_taken_at": "C_O–W_Hf(-1)", "Sommerfeld_factor_at_300_K": 30.0}}, "agreement_between_methods": {"the_level_lies": {"in the gap's upper half": "HSE06, DD-r²SCAN, HISS and r²SCAN"}, "the_lower_barrier_on_the_curves_is": {"the electron's": "HSE06, DD-r²SCAN, HISS and r²SCAN"}, "the_electron's_capture_is": {"not inverted": "HSE06, HISS and r²SCAN", "inverted": "DD-r²SCAN"}, "the_hole's_capture_is": {"inverted": "HSE06, DD-r²SCAN, HISS and r²SCAN"}, "range_of_λ_among_the_hybrids_as_percent_of_its_mean": 13}, "atoms_in_HSE06": {"orbital_that_takes_the_carrier": "By Löwdin's projections at x = 0.5 and one k-point, which can make like atoms differ, it has 53% on W1 (mostly d), 11% on C1 (mostly p), 7% on Hf1 (mostly d) and 6% on Hf3 (mostly d), and 2% on the half of the atoms that is furthest from the defect.", "bonds_and_near_distances_that_change_most_Å_from_-1_to_-2": ["O7–W1 2.711 → 2.288", "Hf3–C1 2.316 → 2.132", "C1–W1 1.848 → 2.029", "O3–W1 2.127 → 2.232", "Hf1–C1 2.256 → 2.154", "Hf2–C1 2.285 → 2.188"], "columns": "atom | place at x = 0, in Å from the defect's middle | move to x = 1, in Å | moments at x = 0 and 1, in μB | Bader charges likewise", "nearest_atoms": ["C1 | -0.26 -0.56 -0.69 | -0.04 -0.12 -0.06 | -0.04 0.07 | -1.68 -1.81", "W1 | 0.26 0.56 0.69 | -0.06 0.15 -0.04 | 0.82 1.40 | 2.45 2.27", "O1 | 2.02 -0.34 0.97 | -0.06 -0.01 -0.01 | 0.04 0.03 | -1.31 -1.33", "O2 | 1.35 2.15 -0.05 | 0.08 0.07 -0.02 | 0.03 0.06 | -1.34 -1.33", "O3 | -0.80 -0.79 1.94 | -0.03 -0.01 -0.02 | 0.03 0.03 | -1.37 -1.38", "O4 | -1.25 1.80 1.57 | -0.07 0.04 0.09 | 0.02 0.04 | -1.39 -1.38", "O5 | 1.02 1.35 2.63 | 0.00 0.05 -0.09 | 0.00 0.02 | -1.35 -1.34", "Hf1 | -1.91 -1.80 0.23 | 0.03 0.02 -0.02 | -0.01 0.05 | 2.68 2.61", "Hf2 | -1.50 0.35 -2.37 | 0.05 -0.08 0.04 | -0.01 0.03 | 2.70 2.63", "Hf3 | 0.69 -2.26 -1.95 | -0.05 0.05 0.05 | 0.00 0.07 | 2.71 2.62", "O6 | -2.71 -1.16 -1.65 | -0.06 0.00 -0.01 | 0.00 0.00 | -1.36 -1.36", "O7 | -1.06 2.03 -1.18 | 0.13 -0.15 0.21 | 0.03 0.02 | -1.37 -1.38", "O8 | 0.05 -0.82 -3.40 | 0.01 -0.01 -0.07 | 0.00 0.01 | -1.41 -1.41"]}, "curves_in_HSE06": {"columns": "x | Q in u½Å | the cell's energy in eV above its own minimum, of C_O–W_Hf(-1) | of C_O–W_Hf(-2). Brackets mark a point that the curve leaves out, as one charge's electrons are changing their state there or before it, and a dash one that wasn't obtained.", "points": ["-1.41 | -5.37 | 2.601 | –", "-1.06 | -4.01 | 1.408 | –", "-0.71 | -2.71 | 0.617 | –", "-0.39 | -1.49 | 0.175 | (1.111)", "0.00 | 0.00 | 0.000 | 0.603", "0.25 | 0.95 | 0.060 | 0.353", "0.50 | 1.90 | 0.218 | 0.173", "0.75 | 2.85 | 0.441 | 0.050", "1.00 | 3.80 | 0.724 | 0.000", "1.44 | 5.47 | 1.453 | 0.225", "1.69 | 6.43 | 2.094 | 0.641", "1.97 | 7.48 | 3.071 | 1.449", "2.22 | 8.45 | 4.355 | 2.661"]}, "host_crystal": {"primitive_cell_Å": ["5.1136 0.0000 -0.0068", "0.0000 5.1816 0.0000", "-0.8647 0.0000 5.2237"], "supercell_matrix": [[-1, 2, -1], [1, 2, 1], [2, -1, -1]], "nearest_image_Å": 12.4, "means_over_directions_in_r²SCAN": {"optical_permittivity": 4.55, "static_permittivity": 17.6, "mean_longitudinal_optical_phonon_meV": 83}, "masses_of_one_band_and_valley_in_HSE06": {"electron": {"density_of_states": 1.6, "harmonic_mean": 1.3}, "hole": {"density_of_states": 3.1, "harmonic_mean": 2.7}}}, "notes_on_the_results": {"notes_with_values_in_HSE06_unless_they_name_another_method": ["This C_O–W_Hf(-2) lies 0.07 eV above the lowest that was found at that charge, and so is metastable. The level between the two charges' lowest states is at 5.00 eV from the valence band's edge."]}, "run_times": ["HSE06 relaxation and search for lower electronic states in our DFT code, 4 runs (144 atoms): 34 to 74 s each on one H100.", "HSE06 in our DFT code: both charges' relaxations, the points of both curves, and the searches for lower electronic states (144 atoms): 366 s on one H100.", "HSE06 relaxation of the perfect supercell, and band edges in the primitive cell, in our DFT code (144 atoms): 19 s on one H200.", "HSE06 electron–phonon couplings with the band edges in our DFT code (144 atoms): 229 s on one H100.", "DD-r²SCAN in our DFT code: both charges' relaxations, the points of both curves, and the searches for lower electronic states (144 atoms): 423 s on one H100.", "DD-r²SCAN relaxation of the perfect supercell, and band edges in the primitive cell, in our DFT code (144 atoms): 17 s on one H200.", "HISS in our DFT code: both charges' relaxations, the points of both curves, and the searches for lower electronic states (144 atoms): 412 s on one H100.", "HISS relaxation of the perfect supercell, and band edges in the primitive cell, in our DFT code (144 atoms): 49 s on one H200.", "r²SCAN in our DFT code: both charges' relaxations, the points of both curves, and the searches for lower electronic states (144 atoms): 1,821 s on 32 vCPUs (Intel Xeon 6975P-C).", "r²SCAN relaxation of the perfect supercell, and band edges in the primitive cell, in our DFT code (144 atoms): 20 s on 32 vCPUs (AMD EPYC)."]}